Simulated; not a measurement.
{"formula": "Y5HfN6", "space_group": "C2/m", "property": "surface energy and work function", "of": {"face": "(1 3 1)", "termination": "N, with Y5HfN4 at 0.11 Å beneath it as cut"}, "method": {"name": "r²SCAN on a slab", "program": "dft", "known_error": "In our r²SCAN tests, work functions were 0.2 eV too low on average and up to 0.7 (37 faces of 16 crystals), and five elements' mean surface energies within 21% of measurement; compounds' are untested."}, "notes": ["The surface stress is rough: in our test on one face of a metal, it went from 0.8 to 1.9 N/m with the mesh and the thickness.", "The cut breaks 23.0 Y–Y (3.40 to 3.42 Å), 14.4 Y–N (2.40 to 2.53 Å), 11.5 Y–Hf (3.40 to 3.41 Å) and 2.9 Hf–N (2.30 Å) bonds per nm², for the two new faces together.", "The slab is bare and stoichiometric. A learned potential (PET-OMat) chose its cut and starting positions, from which r²SCAN relaxed it. A reconstruction may have been missed, and no other thickness was tried.", "The values leave out spin–orbit coupling."], "caution": "Some of these results are doubtful; see the notes after them.", "values": {"surface_energy_J_per_m2": 1.22, "work_function_eV": 1.82, "tensile_surface_stress_averaged_over_directions_N_per_m": 2.6, "outer_atoms_move_out_from_slab_middle_A": {"N": -0.13}}, "structure": {"cell": {"a": 5.904, "b": 10.227, "c": 5.9, "beta": 109.48}, "sites": [["Y", "2a", 0, 0, 0], ["Y", "4g", 0, 0.334, 0], ["Y", "4h", 0, 0.1666, 0.5], ["Hf", "2d", 0, 0.5, 0.5], ["N", "4i", 0.2632, 0, 0.7404], ["N", "8j", 0.2385, 0.3416, 0.7401]], "relaxed_in": "r²SCAN", "starting_structure": "a calculated one from the Alexandria database", "slab": {"atoms": 60, "thickness_A": 12.0, "surface_cell": {"a": 7.62, "b": 9.64, "gamma": 71.6}}}, "ground_state": {"method": "r²SCAN", "program": "dft", "energy_above_hull_meV_per_atom": 0, "magnetic_order": "none"}, "notes_on_the_results": {"notes": ["Those differ slightly, which adds to the error of any difference between the runs, and can by itself fail a check.", "The remaining notes are on the crystal's structure and ground state.", "The ground state's Fermi level lies about 1.3 eV above a gap of about 0.4 eV, with 1 electron between them for every 12 atoms."]}, "run_times": {"this_property": ["The learned potential PET-OMat, first guess at the structure, which DFT may not use (12 atoms): 8 s on 4 vCPUs (AMD EPYC).", "The learned potential PET-OMat, screening and relaxations of candidate slabs, 3 runs (at most 112 atoms): from 29 s (1 face) to 2.9 min (17 faces) on 16 vCPUs, summing to 4.1 min.", "r²SCAN relaxation in a fixed cell, 3 runs (cell with vacuum, 5 steps): from 45 s (24 atoms, 49 k-points) to 85 s (60 atoms, 24 k-points) on 16 vCPUs (Intel Xeon), summing to 3.2 min.", "r²SCAN single point, 3 runs: from 2.4 min to 4.9 min (both of those: 12 atoms, 1,296 k-points) on 4 vCPUs (Intel Xeon 6975P-C), summing to 12 min.", "r²SCAN single point (60 atoms, 48 k-points, cell with vacuum): 5 s on one H100 GPU.", "r²SCAN single point (12 atoms, 1,300 k-points): 51 s on 16 vCPUs (Intel Xeon).", "r²SCAN single point (24 atoms, 100 k-points, cell with vacuum): 68 s on 16 vCPUs (Intel Xeon).", "Together these used 3.2 vCPU-hours and 5 s of an H100.", "These runs were for 3 cuts of its faces together."]}}